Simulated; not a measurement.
{"series": "As on S in 2H-WS₂", "what_changes": "the dopant's concentration, and with it the shape of its ordered array", "about": "These values are gathered from the members' own records, and the series may have further members that aren't given here. A pair of members is compared in the methods that have both. The methods disagree on it if two put it in opposite orders, each by more than any stated margin, and it's otherwise too close to tell if one is within that margin. Signs are counted likewise. A percentage is null where the mean size is within the margin. Agreement between methods doesn't show that they're right.", "quantities": [{"quantity": "free electrons for each dopant, with holes negative", "methods_and_checks": ["Plane-wave PAW calculations in VASP 6.6.1 (our patched build) of ordered supercells with the undoped lattice, on r²SCAN's structures (with rVV10 in a layered host), with no spin–orbit coupling. Our own script unfolds their bands onto the host's."], "members": [{"member": "1% of the S sites (3.7×10²⁰ cm⁻³)", "r²SCAN": -1.0, "TASK": -1.0, "LAK": -1.0}, {"member": "1.56% of the S sites (5.7×10²⁰ cm⁻³)", "HSE06": -1.0, "r²SCAN": -1.0, "TASK": -1.0, "LAK": -1.0}, {"member": "2.08% of the S sites (7.7×10²⁰ cm⁻³)", "HSE06": -1.0, "r²SCAN": -1.0, "TASK": -1.0, "LAK": -1.0}, {"member": "6.25% of the S sites (2.3×10²¹ cm⁻³)", "HSE06": -1.0, "r²SCAN": -1.0, "TASK": -1.0, "LAK": -1.0}], "agreement": {"margin": 0.15, "all methods": {"on_each_member's_sign": {"agree": 4, "disagree": 0}, "on_each_pair's_order": {"agree": 0, "disagree": 0, "too_close_to_tell": 6}}, "TASK against r²SCAN": {"on_each_member's_sign": {"agree": 4, "disagree": 0}, "on_each_pair's_order": {"agree": 0, "disagree": 0, "too_close_to_tell": 6}, "mean_difference": 0.0, "mean_absolute_difference_as_percent_of_the_mean_size": 0.0, "mean_absolute_difference_in_changes_between_members_as_percent_of_their_mean_size": null}, "LAK against r²SCAN": {"on_each_member's_sign": {"agree": 4, "disagree": 0}, "on_each_pair's_order": {"agree": 0, "disagree": 0, "too_close_to_tell": 6}, "mean_difference": 0.0, "mean_absolute_difference_as_percent_of_the_mean_size": 0.0, "mean_absolute_difference_in_changes_between_members_as_percent_of_their_mean_size": null}, "HSE06 against r²SCAN": {"on_each_member's_sign": {"agree": 3, "disagree": 0}, "on_each_pair's_order": {"agree": 0, "disagree": 0, "too_close_to_tell": 3}, "mean_difference": 0.0, "mean_absolute_difference_as_percent_of_the_mean_size": 0.0, "mean_absolute_difference_in_changes_between_members_as_percent_of_their_mean_size": null}}}, {"quantity": "the change in the gap between the host's band edges, at the undoped lattice, in eV", "methods_and_checks": ["Plane-wave PAW calculations in VASP 6.6.1 (our patched build) of ordered supercells with the undoped lattice, on r²SCAN's structures (with rVV10 in a layered host), with no spin–orbit coupling. Our own script unfolds their bands onto the host's. None of these functionals has the carriers' dynamical screening, which narrows a real doped crystal's gap, and only the hybrid has part of their exchange. The gap's narrowing by carriers missed our check: for Si in β-Ga₂O₃ and Zn in GaAs, HSE06 gave only about 12% of that inferred from measurements, and the meta-GGAs about 5%. For 11 isovalent dopants in tetrahedral hosts and In₂O₃, HSE06's change of gap, with the lattice free, always had the measured sign, and a median error of 0.02 eV, or 18% (15 to 34% in the meta-GGAs). It missed our check on the differences between one host's dopants. The array's shape matters. For 147 dopants in two shapes of cell, scaled to one concentration, r²SCAN's change of gap differed by a median of 0.012 eV (28% of it), and for one in ten by over 0.04 eV, or more than its own size. The edges are the host's own, at Γ and at 0.53 of the way from Γ to K, and each is the mean of any states that the dopant splits, at one k-point of the cell. Its own states, a split-off one or another valley may lie further into the gap."], "members": [{"member": "1% of the S sites (3.7×10²⁰ cm⁻³)", "r²SCAN": -0.029, "TASK": -0.037, "LAK": -0.032}, {"member": "1.56% of the S sites (5.7×10²⁰ cm⁻³)", "HSE06": -0.098, "r²SCAN": -0.042, "TASK": -0.054, "LAK": -0.046}, {"member": "2.08% of the S sites (7.7×10²⁰ cm⁻³)", "HSE06": -0.096, "r²SCAN": -0.058, "TASK": -0.074, "LAK": -0.064}, {"member": "6.25% of the S sites (2.3×10²¹ cm⁻³)", "HSE06": -0.25, "r²SCAN": -0.151, "TASK": -0.188, "LAK": -0.165}], "agreement": {"margin": 0.01, "all methods": {"on_each_member's_sign": {"agree": 4, "disagree": 0}, "on_each_pair's_order": {"agree": 5, "disagree": 0, "too_close_to_tell": 1}}, "TASK against r²SCAN": {"on_each_member's_sign": {"agree": 4, "disagree": 0}, "on_each_pair's_order": {"agree": 6, "disagree": 0}, "mean_difference": -0.0182, "mean_absolute_difference_as_percent_of_the_mean_size": 26.1, "mean_absolute_difference_in_changes_between_members_as_percent_of_their_mean_size": 23.8}, "LAK against r²SCAN": {"on_each_member's_sign": {"agree": 4, "disagree": 0}, "on_each_pair's_order": {"agree": 6, "disagree": 0}, "mean_difference": -0.00675, "mean_absolute_difference_as_percent_of_the_mean_size": 9.6, "mean_absolute_difference_in_changes_between_members_as_percent_of_their_mean_size": 9.2}, "HSE06 against r²SCAN": {"on_each_member's_sign": {"agree": 3, "disagree": 0}, "on_each_pair's_order": {"agree": 2, "disagree": 0, "too_close_to_tell": 1}, "mean_difference": -0.0643, "mean_absolute_difference_as_percent_of_the_mean_size": 76.9, "mean_absolute_difference_in_changes_between_members_as_percent_of_their_mean_size": 56.0}}}, {"quantity": "the change in the gap once the lattice is free, in eV", "methods_and_checks": ["Plane-wave PAW calculations in VASP 6.6.1 (our patched build) of ordered supercells with the undoped lattice, on r²SCAN's structures (with rVV10 in a layered host), with no spin–orbit coupling. Our own script unfolds their bands onto the host's. None of these functionals has the carriers' dynamical screening, which narrows a real doped crystal's gap, and only the hybrid has part of their exchange. The gap's narrowing by carriers missed our check: for Si in β-Ga₂O₃ and Zn in GaAs, HSE06 gave only about 12% of that inferred from measurements, and the meta-GGAs about 5%. For 11 isovalent dopants in tetrahedral hosts and In₂O₃, HSE06's change of gap, with the lattice free, always had the measured sign, and a median error of 0.02 eV, or 18% (15 to 34% in the meta-GGAs). It missed our check on the differences between one host's dopants. The array's shape matters. For 147 dopants in two shapes of cell, scaled to one concentration, r²SCAN's change of gap differed by a median of 0.012 eV (28% of it), and for one in ten by over 0.04 eV, or more than its own size. The edges are the host's own, at Γ and at 0.53 of the way from Γ to K, and each is the mean of any states that the dopant splits, at one k-point of the cell. Its own states, a split-off one or another valley may lie further into the gap. To that is added the undoped host's change of gap, in r²SCAN+rVV10, under the strain that would free the doped cell."], "members": [{"member": "1% of the S sites (3.7×10²⁰ cm⁻³)", "r²SCAN": -0.05, "TASK": -0.057, "LAK": -0.053}, {"member": "1.56% of the S sites (5.7×10²⁰ cm⁻³)", "HSE06": -0.129, "r²SCAN": -0.073, "TASK": -0.085, "LAK": -0.078}, {"member": "2.08% of the S sites (7.7×10²⁰ cm⁻³)", "HSE06": -0.133, "r²SCAN": -0.095, "TASK": -0.112, "LAK": -0.102}, {"member": "6.25% of the S sites (2.3×10²¹ cm⁻³)", "HSE06": -0.305, "r²SCAN": -0.207, "TASK": -0.243, "LAK": -0.22}], "agreement": {"margin": 0.01, "all methods": {"on_each_member's_sign": {"agree": 4, "disagree": 0}, "on_each_pair's_order": {"agree": 5, "disagree": 0, "too_close_to_tell": 1}}, "TASK against r²SCAN": {"on_each_member's_sign": {"agree": 4, "disagree": 0}, "on_each_pair's_order": {"agree": 6, "disagree": 0}, "mean_difference": -0.018, "mean_absolute_difference_as_percent_of_the_mean_size": 16.9, "mean_absolute_difference_in_changes_between_members_as_percent_of_their_mean_size": 18.7}, "LAK against r²SCAN": {"on_each_member's_sign": {"agree": 4, "disagree": 0}, "on_each_pair's_order": {"agree": 6, "disagree": 0}, "mean_difference": -0.007, "mean_absolute_difference_as_percent_of_the_mean_size": 6.6, "mean_absolute_difference_in_changes_between_members_as_percent_of_their_mean_size": 6.5}, "HSE06 against r²SCAN": {"on_each_member's_sign": {"agree": 3, "disagree": 0}, "on_each_pair's_order": {"agree": 2, "disagree": 0, "too_close_to_tell": 1}, "mean_difference": -0.064, "mean_absolute_difference_as_percent_of_the_mean_size": 51.2, "mean_absolute_difference_in_changes_between_members_as_percent_of_their_mean_size": 44.8}}}, {"quantity": "the Fermi level's depth into the valence band, in eV", "methods_and_checks": ["Plane-wave PAW calculations in VASP 6.6.1 (our patched build) of ordered supercells with the undoped lattice, on r²SCAN's structures (with rVV10 in a layered host), with no spin–orbit coupling. Our own script unfolds their bands onto the host's. The rise of the absorption edge, or of the Fermi level over the valence edge, missed our check: for 10 donors in oxides and GaN, HSE06's was always above the measured one, by a median of 0.24 eV, or 82%, and the meta-GGAs' by 0.23 to 0.29 eV. It had the right order in 39 of the 41 pairs of one lab's samples that differ by over 0.05 eV. Between two shapes of cell, for 120 donors and acceptors in r²SCAN, the dopant's effect on the Fermi level differed by a median of 0.006 eV (2% of its depth), and for one in ten by over 0.04 eV (9%). Its effect on the mass differed by under 4% of the mass for nine in ten. "], "members": [{"member": "1% of the S sites (3.7×10²⁰ cm⁻³)", "r²SCAN": 0.252, "TASK": 0.262, "LAK": 0.26}, {"member": "1.56% of the S sites (5.7×10²⁰ cm⁻³)", "HSE06": 0.364, "r²SCAN": 0.33, "TASK": 0.343, "LAK": 0.341}, {"member": "2.08% of the S sites (7.7×10²⁰ cm⁻³)", "HSE06": 0.452, "r²SCAN": 0.403, "TASK": 0.419, "LAK": 0.417}], "agreement": {"margin": 0.03, "all methods": {"on_each_member's_sign": {"agree": 3, "disagree": 0}, "on_each_pair's_order": {"agree": 3, "disagree": 0}}, "TASK against r²SCAN": {"on_each_member's_sign": {"agree": 3, "disagree": 0}, "on_each_pair's_order": {"agree": 3, "disagree": 0}, "mean_difference": 0.013, "mean_absolute_difference_as_percent_of_the_mean_size": 4.0, "mean_absolute_difference_in_changes_between_members_as_percent_of_their_mean_size": 4.0}, "LAK against r²SCAN": {"on_each_member's_sign": {"agree": 3, "disagree": 0}, "on_each_pair's_order": {"agree": 3, "disagree": 0}, "mean_difference": 0.011, "mean_absolute_difference_as_percent_of_the_mean_size": 3.4, "mean_absolute_difference_in_changes_between_members_as_percent_of_their_mean_size": 4.0}, "HSE06 against r²SCAN": {"on_each_member's_sign": {"agree": 2, "disagree": 0}, "on_each_pair's_order": {"agree": 1, "disagree": 0}, "mean_difference": 0.0415, "mean_absolute_difference_as_percent_of_the_mean_size": 11.3, "mean_absolute_difference_in_changes_between_members_as_percent_of_their_mean_size": 20.5}}}, {"quantity": "the holes' optical mass, in free electron masses", "methods_and_checks": ["Plane-wave PAW calculations in VASP 6.6.1 (our patched build) of ordered supercells with the undoped lattice, on r²SCAN's structures (with rVV10 in a layered host), with no spin–orbit coupling. Our own script unfolds their bands onto the host's. The masses missed our check against measured plasma energies: for 10 pairs of host and dopant, HSE06's median error was 32%, and the meta-GGAs' 19 to 34%. In HSE06, Mo in In₂O₃ got no mass, and counts as a miss. P in Ge was within 1%, Sn in In₂O₃ about 10% too light, C in GaAs 45% too heavy, and Nb in SrTiO₃ 65% too light. Two labs' masses for Al in ZnO themselves differ by a factor of 1.8. Between two shapes of cell, for 120 donors and acceptors in r²SCAN, the dopant's effect on the Fermi level differed by a median of 0.006 eV (2% of its depth), and for one in ten by over 0.04 eV (9%). Its effect on the mass differed by under 4% of the mass for nine in ten."], "members": [{"member": "1% of the S sites (3.7×10²⁰ cm⁻³)", "r²SCAN": 0.726, "TASK": 0.692, "LAK": 0.703}, {"member": "1.56% of the S sites (5.7×10²⁰ cm⁻³)", "HSE06": 0.697, "r²SCAN": 0.775, "TASK": 0.741, "LAK": 0.748}, {"member": "2.08% of the S sites (7.7×10²⁰ cm⁻³)", "HSE06": 0.723, "r²SCAN": 0.799, "TASK": 0.763, "LAK": 0.778}], "agreement": {"margin": 0.06, "all methods": {"on_each_member's_sign": {"agree": 3, "disagree": 0}, "on_each_pair's_order": {"agree": 1, "disagree": 0, "too_close_to_tell": 2}}, "TASK against r²SCAN": {"on_each_member's_sign": {"agree": 3, "disagree": 0}, "on_each_pair's_order": {"agree": 1, "disagree": 0, "too_close_to_tell": 2}, "mean_difference": -0.0347, "mean_absolute_difference_as_percent_of_the_mean_size": 4.5, "mean_absolute_difference_in_changes_between_members_as_percent_of_their_mean_size": null}, "LAK against r²SCAN": {"on_each_member's_sign": {"agree": 3, "disagree": 0}, "on_each_pair's_order": {"agree": 1, "disagree": 0, "too_close_to_tell": 2}, "mean_difference": -0.0237, "mean_absolute_difference_as_percent_of_the_mean_size": 3.1, "mean_absolute_difference_in_changes_between_members_as_percent_of_their_mean_size": null}, "HSE06 against r²SCAN": {"on_each_member's_sign": {"agree": 2, "disagree": 0}, "on_each_pair's_order": {"agree": 0, "disagree": 0, "too_close_to_tell": 1}, "mean_difference": -0.077, "mean_absolute_difference_as_percent_of_the_mean_size": 9.8, "mean_absolute_difference_in_changes_between_members_as_percent_of_their_mean_size": null}}}, {"quantity": "the holes' optical mass over that of the undoped host's rigid bands with as many, less one, in %", "methods_and_checks": ["Plane-wave PAW calculations in VASP 6.6.1 (our patched build) of ordered supercells with the undoped lattice, on r²SCAN's structures (with rVV10 in a layered host), with no spin–orbit coupling. Our own script unfolds their bands onto the host's. Between two shapes of cell, for 120 donors and acceptors in r²SCAN, the dopant's effect on the Fermi level differed by a median of 0.006 eV (2% of its depth), and for one in ten by over 0.04 eV (9%). Its effect on the mass differed by under 4% of the mass for nine in ten."], "members": [{"member": "1% of the S sites (3.7×10²⁰ cm⁻³)", "r²SCAN": 3.0, "TASK": 2.0, "LAK": 2.0}, {"member": "1.56% of the S sites (5.7×10²⁰ cm⁻³)", "HSE06": 1.0, "r²SCAN": 5.0, "TASK": 3.0, "LAK": 4.0}, {"member": "2.08% of the S sites (7.7×10²⁰ cm⁻³)", "HSE06": 0.0, "r²SCAN": 4.0, "TASK": 3.0, "LAK": 3.0}], "agreement": {"margin": 8.0, "all methods": {"on_each_member's_sign": {"agree": 0, "disagree": 0, "too_close_to_tell": 3}, "on_each_pair's_order": {"agree": 0, "disagree": 0, "too_close_to_tell": 3}}, "TASK against r²SCAN": {"on_each_member's_sign": {"agree": 0, "disagree": 0, "too_close_to_tell": 3}, "on_each_pair's_order": {"agree": 0, "disagree": 0, "too_close_to_tell": 3}, "mean_difference": -1.33, "mean_absolute_difference_as_percent_of_the_mean_size": null, "mean_absolute_difference_in_changes_between_members_as_percent_of_their_mean_size": null}, "LAK against r²SCAN": {"on_each_member's_sign": {"agree": 0, "disagree": 0, "too_close_to_tell": 3}, "on_each_pair's_order": {"agree": 0, "disagree": 0, "too_close_to_tell": 3}, "mean_difference": -1.0, "mean_absolute_difference_as_percent_of_the_mean_size": null, "mean_absolute_difference_in_changes_between_members_as_percent_of_their_mean_size": null}, "HSE06 against r²SCAN": {"on_each_member's_sign": {"agree": 0, "disagree": 0, "too_close_to_tell": 2}, "on_each_pair's_order": {"agree": 0, "disagree": 0, "too_close_to_tell": 1}, "mean_difference": -4.0, "mean_absolute_difference_as_percent_of_the_mean_size": null, "mean_absolute_difference_in_changes_between_members_as_percent_of_their_mean_size": null}}}, {"quantity": "the lattice's mean linear strain over the dopants' density, in Å³", "methods_and_checks": ["r²SCAN+rVV10 in VASP 6.6.1 (our patched build): the stress of an ordered supercell, relaxed at the undoped lattice, over the host's stiffness. Against measured lattices, for 17 dopants in Si, Ge, diamond, GaAs, GaSb and two oxides, the median error in the strain over the dopants' density was 0.25 Å³, or 9%, with every sign right, which passed our check. In those oxides, Nb's in SrTiO₃ was 1% too large, and Sn's in In₂O₃ 37% too small. It has no layered host."], "members": [{"member": "1% of the S sites (3.7×10²⁰ cm⁻³)", "r²SCAN+rVV10": -1.25}, {"member": "1.56% of the S sites (5.7×10²⁰ cm⁻³)", "r²SCAN+rVV10": -1.13}, {"member": "2.08% of the S sites (7.7×10²⁰ cm⁻³)", "r²SCAN+rVV10": -0.91}, {"member": "6.25% of the S sites (2.3×10²¹ cm⁻³)", "r²SCAN+rVV10": 0.02}]}, {"quantity": "the strain across c over the dopants' density, in Å³", "methods_and_checks": ["r²SCAN+rVV10 in VASP 6.6.1 (our patched build): the stress of an ordered supercell, relaxed at the undoped lattice, over the host's stiffness. Against measured lattices, for 17 dopants in Si, Ge, diamond, GaAs, GaSb and two oxides, the median error in the strain over the dopants' density was 0.25 Å³, or 9%, with every sign right, which passed our check. In those oxides, Nb's in SrTiO₃ was 1% too large, and Sn's in In₂O₃ 37% too small. It has no layered host."], "members": [{"member": "1% of the S sites (3.7×10²⁰ cm⁻³)", "r²SCAN+rVV10": 3.15}, {"member": "1.56% of the S sites (5.7×10²⁰ cm⁻³)", "r²SCAN+rVV10": 3.13}, {"member": "2.08% of the S sites (7.7×10²⁰ cm⁻³)", "r²SCAN+rVV10": 3.02}, {"member": "6.25% of the S sites (2.3×10²¹ cm⁻³)", "r²SCAN+rVV10": 2.08}]}, {"quantity": "the strain along c over the dopants' density, in Å³", "methods_and_checks": ["r²SCAN+rVV10 in VASP 6.6.1 (our patched build): the stress of an ordered supercell, relaxed at the undoped lattice, over the host's stiffness. Against measured lattices, for 17 dopants in Si, Ge, diamond, GaAs, GaSb and two oxides, the median error in the strain over the dopants' density was 0.25 Å³, or 9%, with every sign right, which passed our check. In those oxides, Nb's in SrTiO₃ was 1% too large, and Sn's in In₂O₃ 37% too small. It has no layered host."], "members": [{"member": "1% of the S sites (3.7×10²⁰ cm⁻³)", "r²SCAN+rVV10": -10.04}, {"member": "1.56% of the S sites (5.7×10²⁰ cm⁻³)", "r²SCAN+rVV10": -9.65}, {"member": "2.08% of the S sites (7.7×10²⁰ cm⁻³)", "r²SCAN+rVV10": -8.77}, {"member": "6.25% of the S sites (2.3×10²¹ cm⁻³)", "r²SCAN+rVV10": -4.11}]}]}